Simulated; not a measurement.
{"formula": "Tl2BaTiF8", "space_group": "P2/m", "property": "effective masses", "method": {"name": "r²SCAN without spin–orbit coupling or phonons, as the bare bands' conductivity masses, averaged over each edge's carriers at 300 K", "program": "The DFT code and BoltzTraP2 26.3.1"}, "notes": ["A carrier's mass is the harmonic mean over directions.", "The distance to the next band is the least at one k-point, among the states within 0.1 eV of the edge.", "A density-of-states mass gives the effective density of states at 300 K, and can lie under the conductivity mass where a band isn't parabolic.", "Spin–orbit coupling on its heavy atoms can change the masses markedly.", "Values are capped at 50 mₑ. A heavier mass is only rough, and the interpolation's noise can make it far too light.", "Coordinates of k are in the reciprocal axes of the conventional cell.", "The remaining notes are on the crystal's structure and ground state.", "The gap of a halide in r²SCAN is typically 25 to 35% too narrow, by our tests."], "caution": "Some of these results are doubtful; see the notes after them.", "structure": {"cell": {"a": 4.561, "b": 7.688, "c": 6.343, "beta": 95.15}, "sites": [["Tl", "2i", 0, 0.2639, 0], ["Ba", "1g", 0.5, 0, 0.5], ["Ti", "1h", 0.5, 0.5, 0.5], ["F", "2m", -0.0025, 0, 0.2622], ["F", "2n", 0.1461, 0.5, 0.3361], ["F", "4o", 0.3903, 0.3174, 0.6792]], "relaxed_in": "r²SCAN", "starting_structure": "a calculated one from the Alexandria database"}, "values": {"electron_mass_mₑ": 17, "electron_masses_by_direction_mₑ": {"along b": 12, "at 4° from [10−1]": 13, "at 14° from [101]": "over 50"}, "electron_density_of_states_mass_mₑ": 13, "effective_density_of_conduction_states_at_300_K_per_cm3": 1.2e+21, "conduction_bottom_at": "zone-boundary point k = (0.5, 0, 0)", "distance_to_the_next_conduction_band_eV": 0.04, "hole_mass_mₑ": 2.4, "hole_masses_by_direction_mₑ": {"along b": 1.2, "at 5° from [101]": 2.9, "at 13° from [10−1]": 13}, "hole_density_of_states_mass_mₑ": 3.3, "effective_density_of_valence_states_at_300_K_per_cm3": 1.5e+20, "valence_top_at": "zone-boundary point k = (0.5, 0, −0.5)", "distance_to_the_next_valence_band_eV": 0.64}, "ground_state": {"method": "r²SCAN", "program": "dft", "energy_above_hull_meV_per_atom": 80, "magnetic_order": "none"}, "notes_on_the_results": {"notes": ["Electrons, whose edge lies at the zone-boundary point k = (0.5, 0, 0): 11.6 mₑ along b, 13.2 at 4° from [10−1] and 50 at 14° from [101], with a harmonic mean of 16.5. Their density-of-states mass, with all bands and valleys, is 13.2 mₑ. At the edge's own wavevector, the next band lies 0.04 eV higher. Among the states within 0.1 eV of the edge, that vertical distance is no smaller."], "on_the_method": {"known_error": "We have no test on bands as narrow as its electrons', whose masses depend strongly on the functional, and whose real carriers often hop as small polarons, while in our tests the holes' masses of nine semiconductors were 13% off HSE06's."}}, "run_times": {"this_property": ["r²SCAN single point with band energies, 5 runs (12 atoms, 40 k-points): from 6 s (bands at 78 k-points) to 37 s (bands at 288 k-points) on 16 vCPUs (Intel Xeon), summing to 89 s.", "BoltzTraP2, band interpolation and Boltzmann transport (12 atoms, 5 bands, 583 irreducible k-points): 7 s on 4 vCPUs (AMD EPYC).", "Together these used 24 vCPU-minutes."]}}